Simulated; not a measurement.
{"material": "amorphous HfO₂ on Ge", "family": "amorphous oxides melted in DFT on cubic channels", "design": {"channel": "Ge", "host": "Hf", "guest": null, "share": 0.4, "nitrogen": 0}, "what": "band alignment of amorphous HfO₂ and Ge(001), as the mean of 10 stacks", "method": "A stack is periodic, with two abrupt interfaces on Ge(001), and has no native oxide, interlayer, hydrogen or fixed charge. The insulator has just enough extra anions to take the electrons of the faces' cut bonds. The insulator was first melted and quenched between the faces by the learned potential PET-MAD. It was melted again by Langevin dynamics in r²SCAN (420 eV, Γ point, steps of 3 fs, every mass set to 25 u), for 3.6 ps at 4500 K, and cooled over 8.1 ps. The channel was held as the potential had left it, and its outer three planes were freed below 1100 K. Then r²SCAN relaxed it for up to about eight steps at one k-point, with the channel's inner planes held, and lined up the two sides by the potentials at their atoms. The insulator's edges are medians over 6 cells of the glass alone, which PET-MAD quenched and r²SCAN relaxed. They are from PBE0 with 1/ε∞ of exact exchange, in one snapshot of PET-MAD's zero-point and 300 K vibrations. The channel's edges are HSE06's at r²SCAN's lattice, with the valence edge raised as spin–orbit coupling raises r²SCAN's. The code is our DFT code, but for the channel's lattice and spin–orbit shift and the glass's ε∞, which are VASP's. The optical permittivity is from r²SCAN in VASP.", "check_against_measurements": {"summary": "This method failed its check, on eight pairs whose measured values were already known, all by internal photoemission in one group. The insulator's conduction edge over the channel's valence edge was 0.46 eV off about its mean miss (root mean square), where 0.35 was asked. The same stacks gave about 0.6 without the DFT melt, and one value for every pair would give 0.22. The edge lay 0.4 eV too low on silicon, on average, with ZrO₂'s 0.9 eV too low, and 0.4 eV too high on Ge and GaAs. Barriers for holes weren't scored. The channel's gap, which the barrier for electrons subtracts, is unchecked, as are the density, the permittivity and the bonds.", "properties": {}}, "caveats": ["The channel's faces keep much of the shape that the potential gave them. In trials, about three quarters of silicon's bonds to the insulator outlasted the DFT melt, and a third of Ge's and GaAs's. A silica-rich glass may melt only in part, as half or more of a silica layer's bonds outlasted it too.", "A stack has a gap if r²SCAN gives it over 0.3 eV at its one k-point. The others are averaged in, and the mean is unsound if they are the majority.", "By our own rule, a cell is partly crystallised if its cations' strongest Bragg peak is over half a perfect crystal's. Glassy ones have 0.15 to 0.4 of it, and some lie between.", "The hybrid's gaps of these glasses can miss those of real films by about 2 eV either way. Silica's is 9.9 eV against a measured 8.9 (Afanas'ev and Stesmans, 2000)."], "against_photoemission": "In this design's mean, the insulator's conduction edge over the channel's valence edge is 0.55 eV above one group's measured value, and the barrier for holes is within 0.1 eV of what follows from that group's gap of the insulator. Without the DFT melt, the insulator's conduction edge over the channel's valence edge is 0.64 eV above one group's measured value, and the barrier for holes is within 0.1 eV of what follows from that group's gap of the insulator.", "percent_of_stacks_with_a_gap": 80.0, "channel_gap_ev": 0.618, "values": {"electron_barrier_ev": 2.605, "hole_barrier_ev": 3.009, "insulator_gap_ev": 6.232, "density_g_cm3": 8.912, "optical_permittivity": 4.128}, "standard_errors_of_sampling": {"electron_barrier_ev": 0.118, "hole_barrier_ev": 0.137, "insulator_gap_ev": 0.142, "density_g_cm3": 0.178, "optical_permittivity": 0.071}, "standard_deviation_between_stacks_ev": 0.326, "with_the_glass_edges_from": {"r2scan": {"electron_barrier_ev": 1.95, "hole_barrier_ev": 2.084}, "hse06": {"electron_barrier_ev": 2.355, "hole_barrier_ev": 2.788}, "dielectric_dependent_pbe0_at_rest": {"electron_barrier_ev": 2.711, "hole_barrier_ev": 3.098}}, "partly_crystallised_but_counted_with_the_rest": {"stacks": "0 of 10", "cells_of_the_glass": "0 of 6"}, "without_the_dft_melt": {"electron_barrier_ev": 2.696, "hole_barrier_ev": 2.919}, "definitions": "The barrier for holes is the channel's valence edge less the insulator's, and that for electrons is the insulator's conduction edge less the channel's. By our own rule, the glass's valence edge passes over one filled level for every 20 anions, which in oxides usually puts it 0.2 to 0.7 eV under the highest, and with nitrogen can put it further. Its conduction edge passes over up to as many empty levels that are spread over fewer than ten atoms.", "run_times": ["r²SCAN and HSE06 on the channel's crystal in our DFT code (8 atoms): 44 s on 16 vCPUs (Intel Xeon).", "melt, quench and vibrations of the glass with PET-MAD, 6 runs (99 atoms): 858 to 1,550 s each on 4 vCPUs (AMD EPYC, Intel Xeon).", "r²SCAN relaxation of the glass in our DFT code, 6 runs (99 atoms): 121 to 575 s each on 16 vCPUs (AMD EPYC, Intel Xeon).", "levels of the glass in our DFT code, once with HSE06 and twice with dielectric-dependent PBE0, 6 runs (99 atoms): 457 to 883 s each on 16 vCPUs (AMD EPYC, Intel Xeon).", "melt and quench of the insulator on the channel with PET-MAD, 10 runs (227 atoms): 602 to 954 s each on 16 vCPUs (AMD EPYC, Intel Xeon).", "r²SCAN dynamics of the stack in our DFT code, 390 runs (227 atoms): 881 to 5,518 s each on 16 vCPUs (AMD EPYC, Intel Xeon).", "r²SCAN relaxation of the stack in our DFT code, 20 runs (227 atoms): 292 to 888 s each on 16 vCPUs (AMD EPYC, Intel Xeon)."]}